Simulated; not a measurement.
{"formula": "K2PdP2S6", "space_group": "Pnma", "property": "effective masses", "method": {"name": "r²SCAN+rVV10 without spin–orbit coupling or phonons, as the bare bands' conductivity masses, averaged over each edge's carriers at 300 K", "program": "The DFT code and BoltzTraP2 26.3.1"}, "notes": ["A carrier's mass is the harmonic mean over directions.", "The distance to the next band is the least at one k-point, among the states within 0.1 eV of the edge.", "The remaining notes are on the crystal's structure and ground state.", "The gap in r²SCAN+rVV10 is typically 20 to 30% too narrow, by our tests."], "caution": "Some of these results are doubtful; see the notes after them.", "values": {"electron_mass_mₑ": 3.6, "electron_masses_by_direction_mₑ": {"along a": 2.7, "along b": 3.0, "along c": 6.9}, "electron_density_of_states_mass_mₑ": 3.8, "effective_density_of_conduction_states_at_300_K_per_cm3": 1.9e+20, "conduction_bottom_at": "Γ", "distance_to_the_next_conduction_band_eV": 0.0, "hole_mass_mₑ": 1.3, "hole_masses_by_direction_mₑ": {"along b": 0.68, "along a": 1.6, "along c": 5.5}, "hole_density_of_states_mass_mₑ": 1.6, "effective_density_of_valence_states_at_300_K_per_cm3": 5.2e+19, "valence_top_at": "Γ", "distance_to_the_next_valence_band_eV": 0.0}, "structure": {"cell": {"a": 15.421, "b": 7.02, "c": 10.082}, "sites": [["K", "4c", 0.1212, 0.25, 0.4358], ["K", "4c", 0.1811, 0.25, 0.9185], ["Pd", "4a", 0, 0, 0], ["P", "4c", 0.3285, 0.25, 0.6546], ["P", "4c", 0.4435, 0.25, 0.7853], ["S", "4c", 0.4005, 0.25, 0.4739], ["S", "4c", 0.4093, 0.25, 0.9736], ["S", "8d", 0.009, 0.0076, 0.7673], ["S", "8d", 0.2371, 0.5088, 0.1726]], "relaxed_in": "r²SCAN+rVV10", "starting_structure": "a calculated one from the Materials Project"}, "ground_state": {"method": "r²SCAN+rVV10", "program": "dft", "energy_above_hull_meV_per_atom": 0, "magnetic_order": "none"}, "notes_on_the_results": {"on_the_method": {"known_error": "We have no test on bands as narrow as its electrons', whose masses depend strongly on the functional, and whose real carriers often hop as small polarons, while in our tests the holes' masses of nine semiconductors were 13% off HSE06's."}}, "run_times": {"this_property": ["r²SCAN+rVV10 single point with band energies, 7 runs (44 atoms, 12 k-points): from 11 s (bands at 1 k-point) to 2.1 min (bands at 320 k-points) on 16 vCPUs (AMD EPYC), summing to 9.1 min.", "BoltzTraP2, band interpolation and Boltzmann transport (44 atoms, 8 bands, 428 irreducible k-points): 6 s on 4 vCPUs (AMD EPYC).", "Together these used 2.4 vCPU-hours."]}}